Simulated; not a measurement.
{"formula": "MnPd3Cu4", "space_group": "I4/mmm", "property": "magnetic ground state among collinear orders", "method": {"name": "r²SCAN", "program": "dft", "known_error": "On metals of V to Ni other than oxides and halides in our tests, it told rightly whether a magnet has a net moment or is an antiferromagnet in 82 of 96, made strong magnets' net moments 14% too large on average, and gave moments to 13 of 22 that have no magnetic order. Its competing phases and elements may have used any of our builds. Put on one zero, their energies agreed within 0.13 meV per atom in nine of ten, but about one magnetic run in fifty ended in another state."}, "notes": ["The moments are spins alone, and a site's is that within a sphere whose radius is about 0.4 of its atom's shortest bond.", "A label such as Pd1 counts that element's sites, in the structure's order.", "Plain r²SCAN's moments in the antiferromagnetic metals that we tested were about right where the measured ones are large, but 1 to 2 μB too high where those are about 2 μB or less. Plain r²SCAN also gives moments, small or large, to many metals that have no magnetic order."], "caution": "Some of these results are doubtful; see the notes after them.", "values": {"magnetic_order": "antiferromagnetic", "kind_of_order_is_decided_in_this_method": false, "net_moment_μB_per_formula_unit": 0.0, "site_moments_μB": {"Mn": [4.11, -4.11], "Pd1": [0.15, -0.15], "Pd2": [0.03, -0.03], "Cu": [0.06, -0.06]}, "list_of_orders": [{"order": "the ground state's order (spins opposed in none of the Mn–Mn pairs at 3.92 Å and all at 7.45 Å)", "energy_meV_per_magnetic_atom": -1.0}, {"order": "spins opposed in none of the Mn–Mn pairs at 3.92 Å and half at 7.45 Å", "energy_meV_per_magnetic_atom": -0.3}, {"order": "parallel spins", "energy_meV_per_magnetic_atom": 0}, {"order": "spins opposed in 1/4 of the Mn–Mn pairs at 3.92 Å and 3/4 at 7.45 Å", "energy_meV_per_magnetic_atom": 10.4}, {"order": "spins opposed in all of the Mn–Mn pairs at 3.92 Å and half at 7.45 Å", "energy_meV_per_magnetic_atom": 40}]}, "structure": {"cell": {"a": 3.887, "c": 14.038}, "sites": [["Mn", "2a", 0, 0, 0], ["Pd", "2b", 0, 0, 0.5], ["Pd", "4e", 0, 0, 0.2506], ["Cu", "8g", 0, 0.5, 0.126]], "relaxed_in": "r²SCAN", "starting_structure": "a calculated one from the Alexandria database"}, "ground_state": {"method": "r²SCAN", "program": "dft", "energy_above_hull_meV_per_atom": 64}, "notes_on_the_results": {"notes": ["By their coarse meshes of k-points, the list's energies can be several meV off.", "Another structure of this formula, one from Alexandria in space group Immm, lies 48 meV per atom below the crystal.", "The magnetic order is undecided, since the lowest states are too close to rank with confidence. One of them has a net moment of 4.9 μB per formula unit, and the values are for another. Spins are parallel out to 5.50 Å, and opposed in all of the Mn–Mn pairs at 7.54 Å and in none at 7.77 Å. The spins form alternating (001) layers, 7.0 Å apart.", "This is the lowest state found from six collinear starts. The list's distances and energies, per Mn, are from rougher runs with fewer k-points, on the structure relaxed from parallel spins. With the two compared states relaxed and with the full k-points, this state lies 1.7 meV per Mn below parallel spins. The list leaves out further states, from +20 up."]}}